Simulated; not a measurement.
{"what": "the Hf 4f and O 1s XPS lines at a defect", "defect": "a vacancy of O", "place": "1.5 Å into the amorphous HfO₂ from interface 2, monolayer WSe₂ over amorphous HfO₂", "stack": "amorphous HfO₂ on monolayer WSe₂", "series": ["XPS lines: the O vacancy in a stack of amorphous HfO₂ on monolayer WSe₂, by its depth at interface 2, monolayer WSe₂ over amorphous HfO₂"], "model": "The clean cell has 210 atoms and is 13.2 × 11.4 Å in the plane. It repeats 6 Å of monolayer WSe₂ and 14 Å of amorphous HfO₂, with no vacuum. The periodic stack alternates unstrained monolayer WSe₂ with amorphous HfO₂, whose outermost O atoms are 12 Å apart, across van der Waals gaps. Two Se atoms have weak bonds, of 3.2 and 3.3 Å, to exposed Hf. The oxide's faces have 2.7 hydroxyl groups per nm². The oxide was melted and quenched alone, between flat walls, on the learned potential NEP89, and then annealed on the learned potential PET-MAD, while a restraint kept the film from polarising along the normal. This one was chosen from 8 that r²SCAN+rVV10 relaxed, by their energies, gaps, built-in fields and odd coordinations. r²SCAN+rVV10 aged it by keeping whichever of 126 local disturbances lowered it, and relaxed its atoms and its period. It is one model of many possible local structures.", "method": "XPS binding energies by ΔSCF in VASP 6.6.1, with plane waves to 420 eV and PAW potentials, in the screened hybrid HSE06, the meta-GGA r²SCAN and the GGA PBEsol, each self-consistent. A binding energy is the total energy with one core electron taken from one atom, less the ground state's, with the atoms held. The valence electrons relax about the hole. The hole is spherical and has no spin, and the other core electrons are frozen, so there are no multiplets, spin–orbit splittings, satellites or widths. The structures were relaxed beforehand in our DFT code's HSE06 with D3(BJ). The runs have the one k-point (¼, ¼, ¼). The electron leaves the cell, and the hole's periodic images are removed by this study's own solution of Komsa and Pasquarello's model, with the layers' calculated optical permittivities. That leaves a lone hole at its nearest interface, with the thick layer on each side going on for ever, and with any layer of under 8.5 Å between them as it is. No layer has free carriers. That model has 0.9 Å of vacuum on each side of the monolayer, which best fitted the calculated potential about holes in such stacks. The defect has the lowest form that a search found near its site, from starts that were built by rule or proposed by learned potentials. It's named as it was built, and its bonds show what it became. Only a few of the added and near atoms have a hole. Most near ones were picked for a bond to an added atom or for the largest change of their potential in our DFT code, so they aren't typical. Each charge has the spin that a search for lower electronic states found in our DFT code, and keeps it with the hole. Of the charges that stayed at the defect, those given are up to three that HSE06 has lowest as the Fermi level crosses the gap of monolayer WSe₂, with the one at its top, and the neutral one of a bare O vacancy. None under −4 was tried, and those over +4 only for some impurities and added protons. The defect's own images are removed by that model too, with static permittivities, and its cell is lined up with the clean stack at the far atoms. The PAW files are H, Hf_sv_GW, O, Se_GW and W_sv_GW. VASP's warning from BRMIX comes once, as a charged cell's run starts from neutral atoms' densities, and is harmless there. Where mixing didn't settle, a run went on by direct minimisation, and any error from FEXCP is that first try's.", "known_errors": "Against measurements, this study's HSE06 values (r²SCAN's at metals) were off on average by 0.32 eV (28.4%) in 55 shifts of atoms at interfaces or defects (with the right sign in 50 of the 51 of 0.3 eV or more), 0.33 eV (12.1%) in 16 shifts between layers (with the right sign in 16 of the 16 of 0.3 eV or more) and 0.42 eV (42% of a typical shift of 1 eV) in 38 lines counted from another element's or from a metal's Fermi level. Our marks are 25% with nine right signs in ten for each of the first two groups, and 0.5 eV for the third. By those, the first misses. Without GeO₂'s values, whose miss led us to change Ge's PAW file, the first group was 0.29 eV (26.6%) off, and the first misses. 49 more measured values have no calculated one. A measured peak's assignment to a bonding is itself often inferred, and some were measured on another shell, as Ga's and Ge's 3d. Of the shifts in the first two groups, O's 12 were 0.50 eV (32.1%) off. As a test of the frozen core, HSE06's shifts between gas molecules were set against all-electron ΔSCF in PySCF: Hf 4f was, on average over 3 shifts, 0.29 eV (21%) too large; O 1s was, on average over 15 shifts, 0.02 eV (1%) off. In r²SCAN, a cell of twice the area moved six shifts in three clean stacks by up to 0.04 eV (4% of a shift of 1 eV), and a 4 × 4 mesh of k-points by up to 0.01. A shift between two layers includes this model's interface dipole. Its error can only be judged from the band offsets, which have the functional's own error too. Over this study's defects the size checks average 0.02, 0.03 and 0.07 eV at charges 0, ±1 and ±2 (about 9, 3 and 6% of the initial-state changes), though far-reaching forms have none. At ±3 and ±4, where few have one, the correction for the defect's images averages 0.4 eV (25%). No higher charge has one, so those are the least sure. ", "notes": ["With the defect in charge +2, 6 bonds beyond the defect's own atoms have formed or broken, so the changes include a rearrangement of the stack."], "conventions": "A shift is positive where the binding energy is higher, and counts from a layer's mean line in the clean stack: Hf 4f and O 1s from that of the amorphous HfO₂. A mean line is that of the layer's regular inner atoms, with their mean initial state and the mean screening of up to three of them. A shift's initial-state part is that of the core's Kohn–Sham level in the ground state, and its final-state part is the rest, which comes from how the hole is screened. Each binding energy is calculated as a difference from the same line in a gas, and put on an absolute scale by the measured O 1s at 539.9 eV in H₂O (as given in Huang, J. Chem. Theory Comput., 20, 7990, 2024). A shift uses no measured value. The valence edge of monolayer WSe₂ is the lone sheet's, at the layer's middle in the clean stack, in each functional's own bands, and a crystal's includes spin–orbit coupling. Its distance from this cell's last filled level is our DFT code's, with r²SCAN's for PBEsol. A measurement from the Fermi level is higher by that level's height over the edge. An IAO charge is an atom's charge in our DFT code's intrinsic atomic orbitals, in HSE06, without the hole. Atoms keep their numbers in the clean stack. A depth counts from the plane that divides two layers, which an interface's own atoms can lie on either side of. Interface 1 is monolayer WSe₂ under amorphous HfO₂. Interface 2 is monolayer WSe₂ over amorphous HfO₂. Added atoms follow the last. A change is an atom's binding energy with the defect, less its own in the clean stack. Places in Å count from the defect's centre, with z across the layers.", "mean_lines_of_the_clean_stack": [{"line": "Hf 4f", "layer": "amorphous HfO₂", "inner_atoms": 29, "of_which_a_hole_counts_in_the_mean": 3, "shift_eV": "the zero", "Hf 4f binding energy from the valence edge of monolayer WSe₂, less that of gaseous HfF₄ from the vacuum, eV": {"HSE06": -9.31, "r²SCAN": -9.08, "PBEsol": -8.93}, "standard_deviation_of_their_initial_state_shifts_in_PBEsol_eV": 0.28, "slope_of_the_layer's_initial_state_shifts_along_z_in_PBEsol_eV_per_nm": -0.06, "part of the line that is screening by the other layers, in the continuum model, eV": 0.0}, {"line": "O 1s", "layer": "amorphous HfO₂", "inner_atoms": 68, "of_which_a_hole_counts_in_the_mean": 3, "shift_eV": "the zero", "O 1s binding energy from the valence edge of monolayer WSe₂, eV": {"HSE06": 529.74, "r²SCAN": 529.91, "PBEsol": 530.18}, "standard_deviation_of_their_initial_state_shifts_in_PBEsol_eV": 0.26, "slope_of_the_layer's_initial_state_shifts_along_z_in_PBEsol_eV_per_nm": -0.06, "part of the line that is screening by the other layers, in the continuum model, eV": 0.0}], "the_same_atoms_in_the_clean_stack": [{"atom": "Hf65", "place": "2.3 Å into the amorphous HfO₂ from interface 2", "bonds_angstrom": {"O190": 1.933, "O144": 2.036, "O187": 2.095, "O125": 2.132, "O177": 2.145, "O183": 2.543, "O178": 2.585}, "iao_charge": 1.55, "Hf 4f shift, eV": {"HSE06": -0.32, "r²SCAN": -0.31, "PBEsol": -0.29}, "parts_of_PBEsol's_shift_eV": {"initial_state": -0.28, "final_state": -0.01}}, {"atom": "O190", "place": "1.2 Å into the amorphous HfO₂ from interface 2", "bonds_angstrom": {"Hf65": 1.933, "Hf67": 1.978}, "bond_angles_degrees": [111], "iao_charge": -0.75, "O 1s shift, eV": {"HSE06": -1.26, "r²SCAN": -1.21, "PBEsol": -1.15}, "parts_of_PBEsol's_shift_eV": {"initial_state": -1.04, "final_state": -0.11}}, {"atom": "O178", "place": "3.3 Å into the amorphous HfO₂ from interface 2", "bonds_angstrom": {"Hf95": 2.205, "Hf67": 2.224, "Hf62": 2.291, "Hf65": 2.585}, "iao_charge": -0.86, "O 1s shift, eV": {"HSE06": -0.59, "r²SCAN": -0.55, "PBEsol": -0.51}, "parts_of_PBEsol's_shift_eV": {"initial_state": -0.29, "final_state": -0.22}}], "with_the_defect": [{"charge": "+2", "net_spin_moment_mu_B": 0, "Fermi levels at which our DFT code's HSE06 has it lowest of the charges that stayed at the defect, in eV over the valence edge of monolayer WSe₂ where that layer comes nearest, in a gap of 1.75 eV": [0.0, 1.75], "place": "1.5 Å into the amorphous HfO₂ from interface 2", "new_bonds_angstrom": {"Hf56–O147": 2.35, "Hf59–O190": 2.24, "Hf78–O177": 2.27, "Hf91–O163": 2.43}, "broken_bonds_angstrom": {"Hf56–O154": 3.75, "Hf62–O178": 3.02, "Hf66–O177": 3.14, "Hf92–O177": 2.92}, "atoms_with_a_hole": [{"atom": "Hf65", "which": "2.4 Å from the defect's centre", "place": "2.5 Å into the amorphous HfO₂ from interface 2", "bonds_angstrom": {"O190": 1.98, "O144": 2.029, "O178": 2.069, "O187": 2.088, "O177": 2.118, "O183": 2.338}, "iao_charge": 1.51, "Hf 4f shift, eV": {"HSE06": 0.26, "r²SCAN": 0.23, "PBEsol": 0.2}, "parts_of_PBEsol's_shift_eV": {"initial_state": 0.21, "final_state": -0.01}, "change_eV": {"HSE06": 0.58, "r²SCAN": 0.55, "PBEsol": 0.5}, "parts_of_PBEsol's_change_eV": {"initial_state": 0.49, "final_state": 0.01}}, {"atom": "O190", "which": "2.0 Å from the defect's centre", "place": "1.4 Å into the amorphous HfO₂ from interface 2", "bonds_angstrom": {"Hf65": 1.98, "Hf67": 2.223, "Hf59": 2.242}, "bond_angles_degrees": [98, 111, 117], "iao_charge": -0.78, "O 1s shift, eV": {"HSE06": 0.35, "r²SCAN": 0.34, "PBEsol": 0.31}, "parts_of_PBEsol's_shift_eV": {"initial_state": 0.49, "final_state": -0.18}, "change_eV": {"HSE06": 1.61, "r²SCAN": 1.55, "PBEsol": 1.46}, "parts_of_PBEsol's_change_eV": {"initial_state": 1.52, "final_state": -0.06}}, {"atom": "O178", "which": "4.1 Å from the defect's centre", "place": "3.0 Å into the amorphous HfO₂ from interface 2", "bonds_angstrom": {"Hf65": 2.069, "Hf67": 2.13, "Hf95": 2.189}, "bond_angles_degrees": [94, 98, 136], "iao_charge": -0.81, "O 1s shift, eV": {"HSE06": 0.15, "r²SCAN": 0.16, "PBEsol": 0.15}, "parts_of_PBEsol's_shift_eV": {"initial_state": 0.2, "final_state": -0.05}, "change_eV": {"HSE06": 0.75, "r²SCAN": 0.7, "PBEsol": 0.65}, "parts_of_PBEsol's_change_eV": {"initial_state": 0.49, "final_state": 0.16}}], "near_atoms_angstrom": {"O154": [-1.17, -0.52, 0.57], "O190": [1.65, -1.04, 0.08], "Hf78": [-1.59, 1.23, -0.17], "Hf59": [-0.32, -2.02, -0.3], "O177": [0.4, 1.87, -1.07], "Hf65": [2.08, 0.58, -0.98], "O105": [-0.79, -1.35, -2.1], "O144": [1.35, -0.01, -2.78], "O171": [-2.19, 0.98, -2.08], "O137": [1.34, -2.72, -1.63], "Se47": [1.49, 0.88, 3.1], "O114": [-1.54, 3.29, -0.01], "O187": [2.96, 2.18, 0.03], "Se37": [-0.15, -1.99, 3.1], "Se40": [-1.8, 0.92, 3.12], "O115": [-3.44, 1.64, 0.38], "O124": [-2.34, -3.03, -0.53], "O178": [3.81, -0.42, -1.48]}, "PBEsol's initial-state changes of the near atoms' lines, with no hole, eV": {"O154 1s": 0.1, "O190 1s": 1.52, "Hf78 4f": 0.11, "Hf59 4f": 0.07, "O177 1s": 0.64, "Hf65 4f": 0.49, "O105 1s": 0.23, "O144 1s": 0.42, "O171 1s": 0.2, "O137 1s": 0.51, "Se47 3d": 0.14, "O114 1s": 0.13, "O187 1s": 0.53, "Se37 3d": 0.04, "Se40 3d": -0.02, "O115 1s": 0.37, "O124 1s": 0.52}}, {"charge": "0", "net_spin_moment_mu_B": 0, "Fermi levels at which our DFT code's HSE06 has it lowest of the charges that stayed at the defect, in eV over the valence edge of monolayer WSe₂ where that layer comes nearest, in a gap of 1.75 eV": "none", "place": "1.5 Å into the amorphous HfO₂ from interface 2", "new_bonds_angstrom": {"Hf59–O190": 2.24, "Hf91–O163": 2.35}, "broken_bonds_angstrom": {"Hf51–O122": 2.89, "Hf62–O178": 3.28, "Hf65–O183": 2.87}, "atoms_with_a_hole": [{"atom": "Hf65", "which": "2.0 Å from the defect's centre", "place": "2.3 Å into the amorphous HfO₂ from interface 2", "bonds_angstrom": {"O190": 2.029, "O144": 2.038, "O187": 2.096, "O177": 2.106, "O178": 2.129}, "iao_charge": 1.35, "Hf 4f shift, eV": {"HSE06": -0.86, "r²SCAN": -0.82, "PBEsol": -0.69}, "parts_of_PBEsol's_shift_eV": {"initial_state": -0.18, "final_state": -0.51}, "change_eV": {"HSE06": -0.55, "r²SCAN": -0.51, "PBEsol": -0.4}, "parts_of_PBEsol's_change_eV": {"initial_state": 0.1, "final_state": -0.5}}, {"atom": "O190", "which": "2.1 Å from the defect's centre", "place": "1.3 Å into the amorphous HfO₂ from interface 2", "bonds_angstrom": {"Hf65": 2.029, "Hf67": 2.141, "Hf59": 2.244}, "bond_angles_degrees": [99, 103, 125], "iao_charge": -0.77, "O 1s shift, eV": {"HSE06": -0.72, "r²SCAN": -0.68, "PBEsol": -0.6}, "parts_of_PBEsol's_shift_eV": {"initial_state": -0.22, "final_state": -0.38}, "change_eV": {"HSE06": 0.53, "r²SCAN": 0.53, "PBEsol": 0.56}, "parts_of_PBEsol's_change_eV": {"initial_state": 0.81, "final_state": -0.25}}, {"atom": "O178", "which": "3.9 Å from the defect's centre", "place": "2.8 Å into the amorphous HfO₂ from interface 2", "bonds_angstrom": {"Hf67": 2.081, "Hf65": 2.129, "Hf95": 2.214}, "bond_angles_degrees": [95, 98, 144], "iao_charge": -0.83, "O 1s shift, eV": {"HSE06": -0.7, "r²SCAN": -0.65, "PBEsol": -0.59}, "parts_of_PBEsol's_shift_eV": {"initial_state": -0.41, "final_state": -0.18}, "change_eV": {"HSE06": -0.11, "r²SCAN": -0.11, "PBEsol": -0.09}, "parts_of_PBEsol's_change_eV": {"initial_state": -0.12, "final_state": 0.03}}], "near_atoms_angstrom": {"Hf59": [-0.51, -1.83, -0.19], "Hf65": [1.83, 0.48, -0.77], "O190": [1.62, -1.28, 0.22], "Hf78": [-1.81, 1.06, -0.05], "O154": [-2.33, -0.86, 0.31], "O105": [-0.77, -1.4, -2.07], "O177": [0.81, 2.14, -1.56], "O144": [1.43, -0.05, -2.7], "O171": [-2.21, 0.97, -2.02], "O114": [-1.5, 3.09, -0.1], "Se47": [1.45, 0.91, 3.04], "O137": [1.5, -2.73, -1.71], "O187": [2.9, 2.1, 0.02], "Se37": [-0.22, -1.94, 3.02], "Se40": [-1.84, 0.92, 3.05], "O201": [0.2, -3.82, 0.29], "O178": [3.71, -0.4, -1.25]}, "PBEsol's initial-state changes of the near atoms' lines, with no hole, eV": {"Hf59 4f": -0.13, "Hf65 4f": 0.1, "O190 1s": 0.81, "Hf78 4f": -0.08, "O154 1s": 0.07, "O105 1s": 0.11, "O177 1s": 0.26, "O144 1s": 0.01, "O171 1s": 0.05, "O114 1s": 0.01, "Se47 3d": -0.01, "O137 1s": -0.2, "O187 1s": 0.08, "Se37 3d": 0.0, "Se40 3d": -0.07, "O201 1s": -0.12, "O178 1s": -0.12}}], "agreement_of_the_functionals_on_the_changes": {"margin": 0.1, "all methods": {"on_each_atom's_sign": {"agree": 5, "disagree": 0, "too_close_to_tell": 1}, "on_each_pair's_order": {"agree": 13, "disagree": 0, "too_close_to_tell": 2}}, "r²SCAN against HSE06": {"on_each_atom's_sign": {"agree": 6, "disagree": 0}, "on_each_pair's_order": {"agree": 14, "disagree": 0, "too_close_to_tell": 1}, "mean_difference": -0.0167, "mean_absolute_difference_as_percent_of_the_mean_size": 4.4, "mean_absolute_difference_in_changes_between_atoms_as_percent_of_their_mean_size": 5.1}, "PBEsol against HSE06": {"on_each_atom's_sign": {"agree": 5, "disagree": 0, "too_close_to_tell": 1}, "on_each_pair's_order": {"agree": 13, "disagree": 0, "too_close_to_tell": 2}, "mean_difference": -0.0217, "mean_absolute_difference_as_percent_of_the_mean_size": 12.8, "mean_absolute_difference_in_changes_between_atoms_as_percent_of_their_mean_size": 14.8}}, "median minutes for one hole on 32 CPUs, with each functional starting from the last one's orbitals": {"PBEsol": 4.7, "r²SCAN": 6.2, "HSE06": 35.9}, "run_times": ["single points of the ground state in VASP, in PBEsol, then r²SCAN, then HSE06, 3 runs (209 to 210 atoms): 3,609 to 4,203 s each on 32 vCPUs (AMD EPYC, Intel Xeon).", "single points with a core hole in VASP, in PBEsol, then r²SCAN, then HSE06, 15 runs (209 to 210 atoms): 1,940 to 4,719 s each on 32 vCPUs (AMD EPYC, Intel Xeon)."]}